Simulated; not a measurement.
{"formula": "Nb2W3Mo3", "space_group": "Immm", "property": "relaxed structure and formation energy", "method": {"name": "r²SCAN", "program": "dft", "known_error": "On alloys and other crystals with few anions or none in our tests, it missed measured formation enthalpies by 0.05 eV per atom and volumes by 1.5% on average. Its competing phases and elements may have used any of our builds. Put on one zero, their energies agreed within 0.13 meV per atom in nine of ten, but about one magnetic run in fifty ended in another state."}, "notes": ["A learned potential took the relaxation's first steps, and DFT finished it. No distortion of lower symmetry was looked for, except any that an order of spins or orbitals brings, so the crystal may be unstable against one.", "The values with spin–orbit coupling rest on a further run, with no atom moved. All the others leave it out.", "The hull is built from a list of measured and predicted phases of these elements, in the same method. Most of those were relaxed by a learned potential and then loosely by DFT, which in a few left the potential's cell as it was.", "In our tests the cohesive energies of 22 transition metals missed by 0.4 eV per atom on average, and a compound carries its elements' errors in proportion.", "The states at the Fermi level are averaged over about 0.1 eV.", "A label such as W1 counts that element's sites, in the structure's order.", "The formation energy is relative to bcc Nb, bcc W and bcc Mo.", "Our list of phases has no other structure of this formula, so none was compared."], "structure": {"cell": {"a": 4.513, "b": 4.503, "c": 12.806}, "sites": [["Nb", "4i", 0, 0, 0.2497], ["W", "2a", 0, 0, 0], ["W", "4j", 0.5, 0, 0.3784], ["Mo", "2c", 0.5, 0.5, 0], ["Mo", "4j", 0.5, 0, 0.123]], "relaxed_in": "r²SCAN", "before_relaxation": {"source": "a calculated one from the Alexandria database", "space_group": "Immm", "cell": {"a": 4.53, "b": 4.533, "c": 12.843}, "sites": [["Nb", "4i", 0, 0, 0.2498], ["W", "2a", 0, 0, 0], ["W", "4j", 0.5, 0, 0.3782], ["Mo", "2c", 0.5, 0.5, 0], ["Mo", "4j", 0.5, 0, 0.123]]}}, "values": {"formation_energy_eV_per_atom": -0.068, "energy_above_hull_meV_per_atom": 28, "cohesive_energy_eV_per_atom": 6.78, "band_gap_eV": 0.0, "states_at_fermi_level_per_eV_per_atom": 0.42, "unenhanced_sommerfeld_coefficient_mJ_per_K2_per_mol_of_atoms": 0.99, "density_g_per_cm3": 13.08, "volume_Å3_per_atom": 16.27, "magnetic_order": "none", "formation_energy_with_spin_orbit_eV_per_atom": -0.061, "band_gap_with_spin_orbit_eV": 0.0, "states_at_fermi_level_with_spin_orbit_per_eV_per_atom": 0.42, "dimensions_of_bonding": 3, "is_polar": false, "nearest_neighbours_Å": {"W–Mo": 2.74, "W–W": 2.74, "Mo–Mo": 2.75, "Nb–Mo": 2.78}, "neighbours": {"Nb": "5 Mo (4 at 2.78 and 1 at 3.21 Å), 5 W (4 at 2.79 and 1 at 3.20 Å) and 4 Nb at 3.19 Å", "W1": "4 W at 2.74 Å, 8 Mo (4 at 2.75 and 4 at 3.19 Å) and 2 Nb at 3.20 Å", "W2": "3 W (2 at 2.74 and 1 at 3.12 Å), 7 Mo (2 at 2.74, 4 at 3.19 and 1 at 3.27 Å) and 4 Nb at 2.79 Å", "Mo1": "8 W (4 at 2.74 and 4 at 3.19 Å), 4 Mo at 2.75 Å and 2 Nb at 3.21 Å", "Mo2": "3 Mo (2 at 2.75 and 1 at 3.15 Å), 7 W (2 at 2.75, 4 at 3.19 and 1 at 3.27 Å) and 4 Nb at 2.78 Å"}, "lowest_mixture_of_other_formulas": [{"formula": "NbWMo2", "space_group": "Fm-3m", "share_of_atoms": 0.643, "formation_energy_eV_per_atom": -0.107, "structure_is_from": "OQMD"}, {"formula": "NbW5", "space_group": "Cmmm", "share_of_atoms": 0.214, "formation_energy_eV_per_atom": -0.05, "structure_is_from": "Alexandria"}, {"formula": "Nb3W2Mo3", "space_group": "Immm", "share_of_atoms": 0.143, "formation_energy_eV_per_atom": -0.117, "structure_is_by_analogy": true}], "energy_above_that_mixture_meV_per_atom": 28}, "notes_on_the_results": {"notes": ["No lower state came from starting with parallel or opposed spins."]}, "run_times": {"relaxation_and_ground_state": ["The learned potential PET-MAD, first guess at the structure, which DFT may not use (8 atoms): 10 s on 4 vCPUs (AMD EPYC).", "r²SCAN single point, 8 runs (8 atoms): from 8 s (240 k-points, light settings) to 20 s (240 k-points, spin-polarised, light settings) on 4 vCPUs (AMD EPYC), summing to 1.9 min.", "r²SCAN single point, 4 runs (16 atoms, spin-polarised, light settings): from 12 s (120 k-points) to 20 s (128 k-points) on 16 vCPUs (AMD EPYC), summing to 62 s.", "r²SCAN relaxation, 2 runs (8 atoms): 9 s (256 k-points, 6 steps) and 18 s (720 k-points, 7 steps) on 16 vCPUs (AMD EPYC).", "r²SCAN single point with band energies (8 atoms, 432 k-points, bands at 296 k-points): 12 s on 16 vCPUs (AMD EPYC).", "r²SCAN single point with density of states (8 atoms, 147 k-points, 1,176-point k-mesh for the density of states): 20 s on 4 vCPUs (AMD EPYC).", "r²SCAN+SOC single point with density of states (8 atoms, 147 k-points, 1,176-point k-mesh for the density of states): 24 s on 16 vCPUs (AMD EPYC).", "Together these used 43 vCPU-minutes."]}}